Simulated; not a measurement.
{"formula": "GdIr2", "space_group": "Fd-3m", "property": "relaxed structure and ground state", "method": {"name": "PBE0", "program": "dft", "in_general": "The crystal is relaxed with density functional theory in a plane-wave PAW code, using PBE0, a hybrid functional with a quarter of exact exchange, with spin. DFT starts from a learned potential's guess (PET-MAD or PET-OMat) where that lies near the starting structure, and from the starting structure too where the guess goes far. A few collinear magnetic orders are tried wherever a moment survives, and the relaxation keeps the starting symmetry unless such an order lowers it. All this is at 0 K, for perfectly ordered crystals, without zero-point energy, spin–orbit coupling, a Hubbard U or long-range dispersion forces. Here r²SCAN relaxes each crystal first and searches its magnetic orders. PBE0 then relaxes it again on a coarser k-mesh, and its energy is corrected to the usual mesh by the change that r²SCAN shows between the two. In HSE06, where we tested it, that leaves an error of about 2 meV per atom in an insulator, and up to 20 in a metal. Where both functionals give a crystal no moments and a gap of over 0.15 eV, and r²SCAN shows that the coarser mesh displaces its structure, that is corrected in the same way."}, "notes": ["PBE0 began from r²SCAN's result, and ran on a coarser k-mesh. Its energy is corrected to the usual mesh by the change that r²SCAN shows between the two, which in a metal leaves it uncertain by 5 to 20 meV per atom."], "structure": {"origin_choice": 2, "cell": {"a": 7.552}, "sites": [["Gd", "8a", 0.125, 0.125, 0.125], ["Ir", "16d", 0.5, 0.5, 0.5]], "relaxed_in": "PBE0", "starting_structure": "a measured one from the Crystallography Open Database", "before_relaxation": {"space_group": "Fd-3m", "origin_choice": 2, "cell": {"a": 7.55}, "sites": [["Gd", "8a", 0.125, 0.125, 0.125], ["Ir", "16d", 0.5, 0.5, 0.5]]}}, "values": {"volume_Å3_per_atom": 17.94, "density_g_per_cm3": 16.71, "formation_energy_eV_per_atom": -0.823, "band_gap_eV": 0.0, "magnetic_order": "ferromagnetic", "net_spin_moment_μB_per_formula_unit": 7.13, "largest_atomic_spin_moment_μB": 7.14}, "measured": ["Measured at an unlisted temperature: a = 7.550 Å (Compton and Matthias, Acta Crystallographica 12, 651, 1959; COD 2310173). The relaxed volume is 0.1% larger."], "notes_on_the_results": {"notes": ["Relaxed GdIr₂: space group Fd-3m, 6 atoms in the primitive cell, 17.94 Å³ per atom, 16.71 g/cm³", "Neighbours: Gd has 12 Ir at 3.13 Å and 4 Gd at 3.27 Å. Ir has 6 Ir at 2.67 Å and 6 Gd at 3.13 Å [icosahedron].", "Formation energy: −0.823 eV per atom, from ferromagnetic hcp Gd (space group P6_3/mmc) and fcc Ir (space group Fm-3m).", "Magnetism: undecided, since PBE0 can't rank its best parallel and opposed orders. The results here are for the one that is ferromagnetic, with a net moment of 7.13 μB per formula unit (μ₀M = 1.543 T). The moments within atomic spheres, whose radii are about 0.4 of each atom's shortest bond and so grow with it, are Gd 7.14, Ir −0.10 μB. r²SCAN searched the magnetic orders from six collinear starts, and its best with opposed spins was then relaxed in PBE0 too. In PBE0 that lies 23 meV per Gd above parallel spins, give or take 60 on these k-meshes, which is too little to rank them. In r²SCAN itself, the best order with opposed spins lies 18.3 meV per Gd above parallel spins.", "r²SCAN had relaxed the crystal to 18.04 Å³ per atom.", "Band gap (PBE0): none, so it is a metal."]}, "run_times": {"this_calculation": ["r²SCAN single point, 12 runs (spin-polarised): from 6 s (6 atoms, 128 k-points) to 47 s (12 atoms, 256 k-points, light settings) on 4 vCPUs (AMD EPYC), summing to 4.0 min.", "r²SCAN single point, 4 runs (spin-polarised): from 13 s (12 atoms, 216 k-points, light settings) to 85 s (24 atoms, 108 k-points, light settings) on 16 vCPUs, summing to 2.2 min.", "r²SCAN relaxation (6 atoms, 7×7×7 k-mesh, spin-polarised, 4 steps): 15 s on 4 vCPUs (AMD EPYC).", "PBE0 single point, 4 runs (spin-polarised): from 33 s (6 atoms, 128 k-points) to 6.1 min (12 atoms, 64 k-points) on 16 vCPUs, summing to 11 min.", "PBEsol+U single point, 4 runs (spin-polarised): from 5 s (6 atoms, 3×3×3 k-mesh) to 11 s (12 atoms, 16 k-points) on 4 vCPUs, summing to 32 s.", "PBEsol+U search for the lowest filling of the orbitals, 2 runs (spin-polarised, light settings): 3 s (6 atoms, 3×3×3 k-mesh) and 19 s (12 atoms, 16 k-points) on 4 vCPUs.", "PBE0 relaxation, 2 runs (spin-polarised, 4 steps): 2.1 min (6 atoms, 128 k-points) and 12 min (12 atoms, 64 k-points) on 16 vCPUs (Intel Xeon).", "Together these used 7.6 vCPU-hours."]}}